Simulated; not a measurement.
{"formula": "TiPd4Zn2In", "space_group": "P4/mmm", "property": "optical response and colour of a metal", "method": {"name": "r²SCAN", "program": "dft", "known_error": "In our tests on 21 metals, its reflectance near 633 nm missed the measured one by 4 percentage points in the median, but by 19 to 28 in copper, TiN and AuAl₂, and in an earlier test by 38 in VN."}, "notes": ["The spectrum is that of independent particles, without local fields or spin–orbit coupling. The free electrons' damping isn't calculated, but taken as 0.1 eV. The transitions between bands are smeared by 0.1 eV, and their lifetimes, which would smooth peaks and dips, are left out.", "A reflectance is a flat surface's at normal incidence, and the colour is that of its mirror reflection in daylight. They and ε are means over polarisations. The film is free-standing and has that mean ε, and the sunlight is AM1.5G. The sphere is far smaller than the wavelength, and a value for a range is a mean over photon energy.", "The lowest plasmon is taken as the first energy at which ε₁ rises through zero with an ε₂ under 2, or under 5 if that zero is sharp. The strongest peak of energy loss can lie far higher. Over 8 eV ε₁ often grazes zero, so the plasmon can be many eV wide, and another zero could have counted. Its energy hasn't been tested against measurement."], "values": {"unscreened_plasma_energy_of_free_electrons_eV": 4.91, "least_unscreened_plasma_energy_over_polarisations_eV": 3.76, "polarisation_of_plasmon_and_onset": "across c", "lowest_plasmon_eV": 12.16, "interband_onset_eV": null, "reflectance_percent": {"450 nm": 50, "550 nm": 56, "633 nm": 54, "650 nm": 53}, "permittivity_at_633_nm": {"ε1": 3.6, "ε2": 23}, "interband_ε2": {"0.5 eV": 44, "0.75 eV": 32, "1 eV": 21, "1.25 eV": 20, "1.5 eV": 17, "2 eV": 23, "3 eV": 15, "5 eV": 6.8}, "colour_CIELAB": {"L*": 79, "a*": -3, "b*": 5, "C*": 6}, "sunlight_absorbed_by_an_opaque_piece_percent": 42, "daylight_through_a_10_nm_film_percent": 21, "width_of_hyperbolic_range_eV": 0.0, "absorption_of_a_small_sphere_in_water_um2_per_um3": {"400 to 700 nm": 15, "700 to 1350 nm": 6.7}, "mean_interband_ε2_from_800_to_2500_nm": 25}, "structure": {"cell": {"a": 4.53, "c": 5.938}, "sites": [["Ti", "1a", 0, 0, 0], ["Pd", "4i", 0, 0.5, 0.2452], ["Zn", "1b", 0, 0, 0.5], ["Zn", "1c", 0.5, 0.5, 0], ["In", "1d", 0.5, 0.5, 0.5]], "relaxed_in": "r²SCAN", "starting_structure": "a calculated one from the Open Quantum Materials Database"}, "ground_state": {"method": "r²SCAN", "program": "dft", "energy_above_hull_meV_per_atom": 48, "magnetic_order": "none"}, "notes_on_the_results": {"notes": ["The free electrons' plasma energy is 4.91 eV (5.4 across c and 3.8 along c). The plasmon is given for light polarised across c, where the crystal conducts best. That polarisation's ε₁ first rises through zero at 1.42 eV, but with an ε₂ of 15 that is too damped to count as a plasmon. The lowest zero that is sharp, or has little loss, is the plasmon at 12.16 eV.", "Up to 8 eV, the mean ε₂ of the transitions between bands has a local peak of 23 at 2.0 eV. For light polarised across c, the ε₂ of the transitions between bands is already over 1 at 0.3 eV, the lowest energy that is looked at, so no onset is given. A clear window, in which it stays under 1 just above the plasmon, is looked for only where the plasmon lies under 5 eV.", "The absorption of a small sphere of it in water has no strong, clear peak between 0.5 and 5 eV, but rises to 76 μm² per μm³ by 5 eV. The sphere's plasmon needs ε₁ near −3.5 and a small ε₂.", "From 2.73 eV to 3.11 eV, ε₁ is negative for one polarisation and positive for another, and that is the widest of several such stretches. But to count as hyperbolic it has to be larger in size than ε₂ in both, and no such range is 0.05 eV wide. Within that stretch it comes nearest at 2.92 eV, where ε is 1.6 + 15i across c and −3.8 + 13i along c."]}, "run_times": {"this_property": ["r²SCAN single point with independent-particle optics (8 atoms, 490 k-points, 245-point k-mesh for the optics, 126 bands, k·p interpolation between the k-points): 73 s on 4 vCPUs (AMD EPYC)."]}}